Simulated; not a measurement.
{"what": "The least recoil energy that knocks F off a surface, as in sputtering and in the ion step of plasma atomic layer etching", "surface": "a monolayer of MoS₂, then modified (S replaced by F: 2 in the cell, or 1.4 per nm²)", "kick": "It's given to the F atom, along the outward normal.", "series": "Other records change the material, its ending, the modifier, its coverage, the kicked atoms or the angle.", "method": "Born–Oppenheimer molecular dynamics in plane-wave PAW DFT, with r²SCAN in VASP, a cutoff of 400 eV and no dipole correction. It has Γ alone, Gaussian smearing of 0.08 eV, whose free energy it follows, and the PAW files F, Mo and S.", "search": "The kicked atoms are given one common velocity, and the rest start still, at 0 K. Velocity Verlet moves them on VASP's forces, with no thermostat and a time step that keeps each move under about 0.1 Å. As bonds stretch, the electrons are solved again from spin-polarised starts, and a lower state is taken. A trial near the threshold then goes back to about where that state became the lower. The energy that it still gains is added to the outward motion of the kicked atoms and their ligands. A trial ends once the leading atom has turned back, or has come clear, with whatever it carries, by 2.5 Å more than the covalent radii's sum and at least 4 Å, or by 0.8 Å less once it's over the whole slab and pulled by under 0.2 eV/Å. One that does neither in 1.6 ps or 700 steps, or that nears the slab's next image, counts as not leaving. One that is clear counts as leaving if it has energy to spare. That is its kinetic energy along the normal, less the binding that remains and the numerical drift of the total energy, of which a hot molecule, or one with atoms that weren't kicked, is charged only its rise's share. The binding comes from the slab and the fragment calculated apart, each neutral and as it stands. Kicks are tried until one that takes it off and one that doesn't lie within 6%. That assumes that a stronger kick never does less, which can fail where the atom runs into others or can take them with it. Where that seemed likely, a weaker kick was tried too.", "limits": "This is one site and one direction, and counts only the first flight. What leaves is taken to be neutral, and the electrons stay in their lowest state that was found. Their total spin is free to change, which a real flight may be too quick for, and would then cost more. There are no vibrations, which would spread the threshold, and no spin–orbit coupling, which would lower it for a heavy open-shell atom. It isn't the ion energy at which sputtering begins, since an ion passes on only part of its energy, and that has to be turned outwards.", "check_against_measurements": "Three thresholds in r²SCAN were checked against electron-beam damage. A threshold's largest part is the energy to free an atom, which was checked by 24 elements' cohesive energies, without zero-point or spin–orbit terms. In r²SCAN those are a mean of 0.36 eV (6%) off, and the differences between elements 0.51 eV (25%), of which 94% have the right sign. The three thresholds meet the marks that were set beforehand, and those differences miss theirs, of 20%. Neither check has a surface of this sort, so it's unchecked.", "slab": "Mo₁₆F₂S₃₀, over 140 Å². The sheet has the bulk crystal's lattice, and hangs free. The modified layer is the lowest, in r²SCAN+rVV10 in our DFT code, of those that learned potentials proposed after 9,217 trial structures. A plasma leaves a layer that is less ordered, and often thicker. Its lattice is r²SCAN+rVV10's, from our DFT code. Its free atoms were relaxed in r²SCAN in VASP, to a largest force of 0.04 eV/Å.", "threshold_in_r²SCAN": {"eV": 4.9, "between_eV": [4.799, 5.063], "found": "where the spare energy vanishes, by interpolation", "the_F_leaves_just_above_it_as": "F", "ratio_to_the_frozen_removal_energy": 1.08}, "doubts": ["Some of these results are doubtful; see the notes after them."], "the_kicked_atoms": {"about": "In r²SCAN, before the kick. Bonds are judged by distance, up to 1.25 times the covalent radii's sum, but none is counted between a compound's cations, and only one for an H on a non-metal. Bader's charges scatter by about 0.1 e between like atoms.", "kicked_mass_Da": 19.0, "depth_of_the_F_under_the_highest_atom_Å": 0.27, "bonds_to_the_rest_Å": {"F–Mo": [2.16, 2.17, 2.6]}, "Bader_charges_e": {"the_kicked_F": -0.69, "mean_of_the_atoms_that_hold_it": {"Mo": 1.19}}, "the_slab's_gap_on_these_k_points_eV": 0.64}, "frozen_removal_energy": {"about": "The energy to take the kicked atoms far away with every atom frozen, theirs and the slab's, as single points on the r²SCAN structure. The slab and the free atoms are each neutral, and each the lowest that a few starting spins led to. The other methods start from r²SCAN's electronic states, and only rVV10 has long-range dispersion. Nothing relaxes, so it's more than a desorption energy.", "eV": {"r²SCAN": 4.54, "r²SCAN+rVV10": 4.64, "PBEsol": 4.87, "RPBE": 4.05, "HSE06": 4.11}, "the_methods": "agree that it costs energy", "spread_eV": 0.82, "spread_%_of_r²SCAN's": 18.0, "moments_in_r²SCAN_μB": {"free F": 1, "the slab that is left": 1.0}}, "trials_in_r²SCAN": [{"kick_eV": 4.799, "outcome": "F comes clear, but would fall back", "after_fs": 75, "steps_calculated": 36, "highest_rise_Å": 3.16, "kinetic_energy_along_the_normal_eV": 0.78, "binding_that_remains_eV": 0.81, "spare_eV": -0.11, "gained_by_changes_of_spin_state_eV": 0.02, "drift_of_the_total_energy_%_of_the_kick": 1.6}, {"kick_eV": 5.063, "outcome": "F leaves", "after_fs": 70, "steps_calculated": 36, "highest_rise_Å": 3.18, "kinetic_energy_along_the_normal_eV": 1.04, "binding_that_remains_eV": 0.8, "spare_eV": 0.19, "gained_by_changes_of_spin_state_eV": 0.02, "drift_of_the_total_energy_%_of_the_kick": 1.2}, {"kick_eV": 6.652, "outcome": "F leaves", "after_fs": 52, "steps_calculated": 36, "highest_rise_Å": 3.21, "kinetic_energy_along_the_normal_eV": 2.66, "binding_that_remains_eV": 0.75, "spare_eV": 1.88, "gained_by_changes_of_spin_state_eV": 0.02, "drift_of_the_total_energy_%_of_the_kick": 0.6}], "the_slowest_flight_that_left": {"about": "In r²SCAN, after the kick of 5.063 eV. The rise, the kinetic energy and the pull are along the normal, for the centre of mass of the kicked atoms with any ligands that hung on them, less any that have broken away. Their moment is that within the PAW spheres, which hold only part of it.", "columns": ["fs", "rise_Å", "kinetic_energy_eV", "the_cell's_potential_energy_eV", "pull_back_eV_per_Å", "moment_μB"], "rows": [[7.73, 0.54, 4.21, 0.86, 2.44, 0.0], [16.59, 1.07, 2.96, 2.07, 2.12, 0.09], [25.3, 1.51, 2.18, 2.77, 1.43, 0.2], [37.49, 2.04, 1.59, 3.21, 0.87, 0.33], [51.49, 2.56, 1.24, 3.42, 0.53, 0.4], [64.27, 3.0, 1.09, 3.6, 0.21, 0.44]], "hardest_pull_eV_per_Å": 2.56, "at_a_rise_of_Å": 0.63, "as_F_comes_clear": {"angle_from_the_normal_deg": 13, "kinetic_energy_of_its_sideways_motion_eV": 0.06, "kinetic_energy_of_the_slab_eV": 0.33, "largest_move_of_an_atom_of_the_slab_Å": 0.44}}, "least_energy_of_a_particle_that_could_give_the_kick": {"about": "By the kinematics of one elastic head-on collision, from the r²SCAN threshold. They hold only for one direct hit from behind the atom, as by an electron that has crossed a thin foil, and aren't thresholds for a plasma's ions.", "an_ion_eV": {"He": 8.51, "Ne": 4.9, "Ar": 5.6, "Kr": 8.12, "Xe": 11.1}, "an_electron_keV": 40.8}, "tests_of_the_method": {"The frozen removal energy in r²SCAN on a shifted 2×2 mesh": {"eV": 4.49, "difference_eV": -0.04, "difference_%": -1.0}}, "structure": {"about": "In Å, with atoms counted from 0.", "cell": [[12.693, 0.0, 0.0], [-6.346, 10.992, 0.0], [0.0, 0.0, 17.1]], "symbols": ["S", "S", "S", "S", "S", "S", "S", "S", "S", "S", "S", "S", "S", "S", "S", "S", "Mo", "Mo", "Mo", "Mo", "Mo", "Mo", "Mo", "Mo", "Mo", "Mo", "Mo", "Mo", "Mo", "Mo", "Mo", "Mo", "S", "S", "S", "S", "S", "S", "S", "S", "S", "S", "S", "S", "S", "F", "S", "F"], "positions": [[1.585, 0.908, 2.034], [0.011, 3.634, 2.015], [-1.586, 6.284, 1.872], [-3.134, 9.191, 2.006], [4.76, 0.897, 2.023], [3.18, 3.669, 2.014], [1.597, 6.41, 1.956], [-0.038, 9.191, 2.006], [7.935, 0.908, 2.034], [6.34, 3.669, 2.015], [4.76, 6.447, 2.02], [3.154, 9.214, 2.038], [11.106, 0.92, 2.049], [9.509, 3.634, 2.016], [7.923, 6.41, 1.957], [6.366, 9.213, 2.037], [0.007, 1.834, 3.602], [-1.586, 4.561, 3.549], [-3.065, 7.277, 3.396], [-4.723, 10.092, 3.585], [3.182, 1.838, 3.584], [1.581, 4.593, 3.552], [-0.108, 7.277, 3.396], [-1.586, 10.12, 3.589], [6.338, 1.838, 3.585], [4.76, 4.602, 3.571], [3.15, 7.364, 3.561], [1.55, 10.092, 3.586], [9.513, 1.834, 3.603], [7.939, 4.592, 3.553], [6.37, 7.364, 3.562], [4.76, 10.094, 3.612], [1.609, 0.915, 5.147], [1.481, 6.492, 5.045], [7.911, 0.916, 5.148], [11.107, 0.934, 5.166], [4.76, 0.916, 5.154], [3.131, 9.17, 5.14], [3.167, 3.698, 5.125], [0.005, 3.69, 5.132], [6.389, 9.17, 5.14], [-6.34, 3.698, 5.126], [4.76, 6.449, 5.113], [-1.586, 6.474, 5.09], [-3.177, 3.69, 5.132], [-3.159, 9.389, 4.894], [8.039, 6.492, 5.045], [-0.015, 9.392, 4.895]], "held_atoms": [], "kicked_atoms": [47], "direction_of_the_kick": [0, 0, 1], "moves_of_over_0.2_Å_by_the_end_of_the_trial_at_5.063_eV": {"F 45": [0.03, -0.42, -0.13], "F 47": [-0.01, 0.37, 3.18]}}, "notes_on_the_results": {"doubts": ["At 4.799 eV much binding remained where the trajectory stopped, 0.81 eV (17% of the kick). That usually means that the fragment still shares charge with the slab, which r²SCAN exaggerates. Any further loss to the slab is neglected.", "At 5.063 eV much binding remained where the trajectory stopped, 0.80 eV (16% of the kick). That usually means that the fragment still shares charge with the slab, which r²SCAN exaggerates. Any further loss to the slab is neglected."]}, "run_times": ["r²SCAN relaxation in VASP (48 atoms): 543 s on 16 vCPUs (Intel Xeon).", "single point in VASP (r²SCAN), 7 runs (47 to 48 atoms): 66 to 744 s each on 16 vCPUs (AMD EPYC, Intel Xeon).", "single points of a free atom or molecule in VASP, in several spin states (r²SCAN) (1 atoms): 45 s on 16 vCPUs (AMD EPYC).", "a leg of a r²SCAN trajectory in VASP, 4 runs (48 atoms): 2,828 to 4,599 s each on 16 vCPUs (AMD EPYC).", "single points in VASP (r²SCAN, r²SCAN+rVV10, PBEsol, RPBE), 2 runs (47 to 48 atoms): 111 to 240 s each on 16 vCPUs (Intel Xeon).", "single points of a free atom or molecule in VASP, in several spin states (r²SCAN, r²SCAN+rVV10, PBEsol, RPBE) (1 atoms): 59 s on 16 vCPUs (AMD EPYC).", "r²SCAN single point in VASP, with Bader's charges by critic2 (48 atoms): 126 s on 16 vCPUs (Intel Xeon).", "single points in VASP (r²SCAN, HSE06), 2 runs (47 to 48 atoms): 266 to 608 s each on 16 vCPUs (AMD EPYC, Intel Xeon).", "single points of a free atom or molecule in VASP, in several spin states (r²SCAN, HSE06) (1 atoms): 47 s on 16 vCPUs (AMD EPYC)."]}